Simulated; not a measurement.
{"formula": "LiAlSeS", "space_group": "Cc", "property": "refractive index and optical absorption", "method": {"name": "r²SCAN by independent particles, moved to HSE06's gap, without excitons, local fields, phonons or spin–orbit coupling", "program": "dft", "known_error": "In our tests on 54 crystals with direct gaps over 1.2 eV, it missed the refractive index measured below the gap by 3% on average, while Abbe numbers were about a quarter too high, and absorption near the edge was often only half the measured."}, "notes": ["The remaining notes are on the crystal's structure and ground state.", "The gap in r²SCAN is typically 20 to 30% too narrow, by our tests."], "structure": {"cell": {"a": 8.087, "b": 8.093, "c": 6.558, "beta": 126.96}, "sites": [["Li", "4a", 0, 0.1357, 0], ["Al", "4a", 0.0166, 0.3809, 0.4999], ["Se", "4a", 0.1483, 0.1345, 0.7496], ["S", "4a", 0.1234, 0.391, 0.2502]], "relaxed_in": "r²SCAN", "starting_structure": "a calculated one, made by putting other elements into a structure from the Materials Project or the Crystallography Open Database and relaxing it with the learned potential PET-OMat"}, "values": {"refractive_index_at_long_wavelengths": 2.1, "electronic_permittivity": 4.41, "refractive_index_at_589_nm": 2.17, "refractive_index_at_589_nm_by_polarisation": {"at 17° from c": 2.15, "along b": 2.17, "at 54° from a": 2.19}, "birefringence_at_long_wavelengths": 0.034, "birefringence_at_589_nm": 0.041, "abbe_number": 23, "onset_of_direct_absorption_at_1_per_μm_eV": 4.77, "onset_above_band_gap_eV": 0.6, "onset_of_direct_absorption_at_10_per_μm_eV": 5.15, "direct_absorption_at_589_nm_per_μm": 0, "efficiency_of_an_ideal_solar_cell_0.5_μm_thick_by_direct_absorption_percent": 0.0}, "ground_state": {"method": "r²SCAN", "program": "dft", "energy_above_hull_meV_per_atom": 5, "magnetic_order": "none"}, "notes_on_the_results": {"notes": ["Every transition is moved up by 0.48 eV, which makes the least direct gap 4.17 eV, as in HSE06. That is also its band gap.", "The transition across r²SCAN's least direct gap, at Γ, is weak: its Kane energy 2|p|²/m is 0.02 eV, as a mean over polarisations. The first transition at that point whose mean Kane energy is 1 eV or more lies 0.51 eV higher.", "Direct absorption that is under 1 per μm, but can still matter in a thick piece, begins at the least direct gap of 4.17 eV.", "Some polarisation reaches 1 per μm at 4.70 eV, and at 4.89 eV all of them do, a spread of 0.19 eV. The first polarisation lies nearly perpendicular to the ab plane and the last along b, 90° apart.", "Up to 11 eV, the mean ε₂, smoothed by 0.1 eV, has peaks of 9.5 at 7.3 eV and 8.2 at 8.3 eV.", "The onsets share the error of HSE06's gap. In our tests on crystals other than halides to which it gave 4 to 6 eV, HSE06 missed 14 measured band gaps by 0.4 eV on average, nearly always too narrow, and 28 edges of absorption by as much, either way."]}, "run_times": {"this_property": ["HSE06 single point with band energies (8 atoms, 32 k-points, bands at 3 k-points): 16 s on 16 vCPUs (Intel Xeon).", "r²SCAN single point with independent-particle optics (8 atoms, 5×5×5 k-mesh, 61 bands, k·p interpolation between the k-points): 59 s on 4 vCPUs (Intel Xeon).", "r²SCAN single point with independent-particle optics (8 atoms, 5×5×5 k-mesh, 1 k-point for the optics, 18 empty bands): 23 s on 4 vCPUs (Intel Xeon).", "Together these used 9.7 vCPU-minutes."]}}